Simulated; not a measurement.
{"material": "amorphous SiO₂/largely crystalline HfO₂ with an oxide layer of 75% Li and 25% Pb", "family": "dipole layers between amorphous silica and largely crystalline hafnia", "design": {"dopant": "Li", "codopant": "Pb", "share": 25}, "added_cations_1e14_per_cm2": {"Li": 5.44, "Pb": 1.81}, "method": "Learned potentials made this structure. NEP89 quenched the two films, and PET-MAD relaxed them, and then, with every mass set to 25 u, melted the middle of the stack at 5000 K, held it at 3200 K for 4.5 ps, cooled it to 1400 K in 9 ps and then to 100 K, and relaxed it. r²SCAN at 500 eV (PAW, Γ point, dipole correction) then relaxed it for up to 12 steps, towards 0.12 eV/Å. Atoms tagged 0 stayed where the potentials put them, and those tagged 2 moved as one body. The undoped stacks' and crystalline oxides' values were calculated beforehand in the DFT code, with the same PAW files. A threshold shift is the vacuum step of a blank, which is the same stack with a layer of HfO₂, less this stack's.", "check_against_measurements": "This method missed its check: for six elements, differences between mean shifts were 0.32 V off, where 0.25 was allowed and predicting no change gives 0.44. That supports a large change's direction, and not its size. The other quantities are unchecked. No measured shift was compared for Li. No measured shift was compared for Pb.", "limits": "There is no silicon channel, gate metal or fixed charge, and the layer was put at the interface by hand. The potentials have no explicit long-range electrostatics. PET-MAD's energies favour large dipoles more than r²SCAN's do, so it probably exaggerates differences between layers. The slab's free faces can set its gap. The melt's height is fixed by an assumed volume for each oxide, which the added thickness mostly repeats.", "note": "This is one small glass. Its step scatters from glass to glass by 0.6 to 1.2 V, depending on the layer, so only the mean of many is a prediction. A state's shares are as the DFT code divides it among the atoms, and another division would give other shares.", "zero_of_the_shifts": "The blank only adds HfO₂ to HfO₂, which should shift nothing, yet its vacuum step lies 0.26 ± 0.05 V from that of the stack with no layer, for an unknown cause. So the zero of these shifts is unsure by about that much, and those from the blank were mostly more negative than the measured ones.", "threshold_shift_of_all_cells_V": {"mean": -0.996, "standard_error": 0.079, "cells": 126, "mean_from_the_stack_with_no_layer": -0.726}, "r2SCAN": {"vacuum_step_hafnia_less_silica_eV": 0.754, "slab_gap_eV": 3.392, "highest_filled_state_shares": {"O": 0.95, "Si": 0.0, "Hf": 0.05, "Pb": 0.0, "Li": 0.0}, "lowest_empty_state_shares": {"O": 0.7, "Si": 0.19, "Hf": 0.0, "Pb": 0.01, "Li": 0.09}, "threshold_shift_V": -1.845, "largest_force_left_eV_per_angstrom": 0.11, "dopants": {"Li": {"effective_coordination_number": 2.62, "oxygen_bond_angstrom": 1.849, "share_of_its_oxygens_on_Si": 0.71, "share_of_its_oxygens_on_Hf": 0.43}, "Pb": {"effective_coordination_number": 3.31, "oxygen_bond_angstrom": 2.303, "share_of_its_oxygens_on_Si": 0.0, "share_of_its_oxygens_on_Hf": 1.0}}, "Si_O_Si_bridges": 44, "oxygens_on_one_Si": 8, "O_O_bonds": 0}, "structure_from_the_learned_potentials": {"cell_angstrom": [10.5, 10.5, 28.0], "elements": "O O O Si O O Si Si O O O O O O Si O O Si Si O O O Si O O Si Si Si Si O O O Si Si O O O O O O O O O Si O Si O O O O O O Si Si Si O Si O Si O Si O O Si O Si Si O O O O O O O Hf Hf O O O Hf O O O Hf O Hf Hf O O O O Hf O Hf O O Hf O Hf O Hf O O Hf O Hf O O O O O O Hf O O O O Hf Hf Hf O O O O O Hf O Hf O O O Hf Hf Hf O O Hf O Hf O O O O O O Pb Li O Li Li Li Li Li O Pb O O", "tags": "0101010001001100011110011111000000101000011100110011001110000000111100112121111221111222211111112111122221221222211122112221111212112112212211211111111111111", "positions_angstrom": [[1.491, 1.993, 8.768], [2.241, 4.291, 10.182], [9.067, 2.102, 5.262], [3.307, 8.786, 14.112], [9.126, 8.83, 7.42], [0.536, 1.486, 13.793], [10.117, 4.784, 8.144], [3.852, 3.66, 6.431], [1.049, 8.034, 7.487], [4.92, 8.688, 10.128], [8.272, 7.332, 5.42], [5.706, 0.946, 7.989], [6.924, 2.092, 9.852], [0.183, 10.16, 8.971], [5.2, 6.271, 7.046], [8.322, 10.027, 5.225], [3.523, 3.583, 7.991], [0.982, 0.78, 9.759], [0.771, 2.137, 12.367], [0.271, 3.727, 12.196], [8.971, 8.812, 11.558], [2.605, 4.09, 5.519], [10.39, 8.672, 8.422], [2.305, 0.084, 10.447], [9.192, 6.007, 11.571], [7.251, 2.294, 11.538], [7.794, 9.86, 11.285], [9.591, 4.463, 11.275], [1.323, 4.971, 5.894], [8.034, 4.657, 5.616], [4.728, 7.453, 6.04], [4.507, 6.543, 8.493], [7.152, 0.854, 8.74], [3.943, 8.838, 6.336], [2.576, 7.512, 9.996], [4.949, 4.838, 6.341], [10.082, 4.548, 9.713], [9.481, 3.463, 7.44], [6.614, 1.457, 5.543], [8.233, 0.871, 7.521], [0.058, 4.29, 5.154], [7.485, 10.076, 9.679], [9.117, 9.734, 17.643], [3.846, 7.899, 9.179], [1.112, 4.947, 7.522], [1.286, 8.006, 5.874], [0.158, 1.394, 11.022], [3.81, 2.185, 10.0], [4.82, 10.1, 5.909], [6.773, 6.34, 7.307], [8.298, 3.53, 11.493], [10.134, 7.61, 9.618], [9.26, 3.594, 5.823], [5.319, 1.043, 6.399], [2.627, 3.105, 9.25], [3.994, 8.526, 12.609], [3.32, 1.15, 11.15], [9.29, 6.03, 7.505], [9.034, 8.709, 5.795], [0.013, 8.662, 5.146], [8.076, 6.075, 6.423], [2.578, 8.879, 5.486], [1.52, 6.485, 5.397], [8.101, 0.973, 5.898], [6.532, 9.225, 12.076], [4.997, 9.275, 11.623], [9.898, 7.475, 11.246], [0.676, 7.547, 12.136], [3.565, 8.89, 7.915], [4.25, 2.17, 6.003], [4.58, 0.365, 11.715], [7.997, 0.866, 11.892], [6.958, 5.441, 22.148], [0.191, 5.18, 20.252], [4.246, 5.678, 22.248], [2.98, 9.694, 18.035], [9.753, 8.98, 14.977], [6.5, 0.272, 18.582], [3.364, 0.986, 17.395], [4.362, 1.776, 22.287], [8.27, 0.327, 22.29], [6.062, 2.617, 12.569], [7.394, 4.037, 18.937], [7.12, 8.829, 17.81], [4.576, 4.17, 15.817], [7.027, 7.369, 21.461], [1.464, 3.634, 20.678], [5.324, 7.391, 22.68], [0.044, 3.558, 22.267], [9.958, 4.598, 17.607], [3.497, 5.739, 17.241], [1.297, 5.557, 17.872], [4.609, 8.487, 17.852], [4.776, 2.927, 14.307], [8.457, 1.365, 19.871], [3.345, 7.3, 14.672], [9.62, 9.149, 22.083], [1.095, 6.566, 16.109], [3.006, 5.462, 15.234], [6.563, 6.862, 18.497], [1.89, 0.492, 15.242], [8.086, 8.127, 22.854], [8.373, 6.251, 20.316], [9.236, 5.178, 21.841], [5.753, 2.025, 20.854], [3.435, 3.026, 17.267], [2.776, 2.185, 21.205], [4.956, 5.465, 20.433], [1.167, 10.371, 18.839], [2.392, 5.091, 21.684], [3.041, 0.067, 22.447], [8.545, 9.082, 20.372], [6.448, 3.947, 20.699], [0.568, 1.419, 16.583], [3.385, 9.696, 20.08], [2.199, 3.809, 18.776], [10.319, 6.838, 22.327], [4.235, 9.005, 21.917], [6.674, 2.166, 17.817], [9.923, 0.943, 18.29], [4.693, 3.726, 22.762], [5.554, 0.086, 22.407], [8.081, 3.365, 21.746], [4.998, 3.147, 18.441], [10.466, 7.024, 18.493], [8.6, 5.885, 18.376], [3.211, 1.994, 14.984], [9.447, 1.87, 21.624], [1.823, 4.079, 16.221], [0.268, 0.421, 22.234], [8.45, 7.313, 16.961], [4.526, 6.654, 18.605], [6.89, 0.185, 20.781], [10.366, 8.163, 16.664], [1.89, 9.525, 13.734], [2.939, 7.419, 22.143], [1.749, 0.289, 20.714], [8.582, 2.017, 17.136], [1.356, 6.896, 20.936], [5.86, 8.84, 20.514], [0.382, 1.936, 20.059], [2.546, 6.864, 19.269], [0.898, 8.865, 21.05], [6.726, 9.446, 16.059], [3.548, 4.419, 13.561], [8.314, 0.128, 15.062], [5.248, 0.118, 16.004], [1.636, 9.324, 16.553], [2.554, 4.311, 12.007], [5.28, 2.719, 9.082], [1.896, 5.947, 9.509], [2.196, 8.312, 11.582], [0.31, 8.619, 13.559], [2.433, 2.097, 12.135], [10.086, 3.334, 15.729], [3.873, 9.931, 15.076], [5.934, 1.97, 15.934]]}, "structure_after_r2SCAN": {"cell_angstrom": [10.5, 10.5, 28.0], "elements": "O O O Si O O Si Si O O O O O O Si O O Si Si O O O Si O O Si Si Si Si O O O Si Si O O O O O O O O O Si O Si O O O O O O Si Si Si O Si O Si O Si O O Si O Si Si O O O O O O O Hf Hf O O O Hf O O O Hf O Hf Hf O O O O Hf O Hf O O Hf O Hf O Hf O O Hf O Hf O O O O O O Hf O O O O Hf Hf Hf O O O O O Hf O Hf O O O Hf Hf Hf O O Hf O Hf O O O O O O Pb Li O Li Li Li Li Li O Pb O O", "tags": "0101010001001100011110011111000000101000011100110011001110000000111100112121111221111222211111112111122221221222211122112221111212112112212211211111111111111", "positions_angstrom": [[1.491, 1.993, 8.768], [2.248, 4.314, 10.157], [9.067, 2.102, 5.262], [3.333, 8.953, 14.052], [9.126, 8.83, 7.42], [0.544, 1.57, 13.762], [10.117, 4.784, 8.144], [3.852, 3.66, 6.431], [1.049, 8.034, 7.487], [4.958, 8.682, 10.088], [8.272, 7.332, 5.42], [5.706, 0.946, 7.989], [6.96, 2.117, 9.814], [0.191, 10.162, 8.967], [5.2, 6.271, 7.046], [8.322, 10.027, 5.225], [3.523, 3.583, 7.991], [0.995, 0.78, 9.763], [0.803, 2.185, 12.336], [0.317, 3.776, 12.156], [9.009, 8.852, 11.535], [2.605, 4.09, 5.519], [10.39, 8.672, 8.422], [2.329, 0.097, 10.432], [9.197, 6.034, 11.57], [7.275, 2.324, 11.5], [7.811, 9.877, 11.279], [9.617, 4.497, 11.275], [1.323, 4.971, 5.894], [8.034, 4.657, 5.616], [4.728, 7.453, 6.04], [4.507, 6.543, 8.493], [7.152, 0.854, 8.74], [3.943, 8.838, 6.336], [2.581, 7.532, 10.002], [4.949, 4.838, 6.341], [10.101, 4.594, 9.71], [9.481, 3.463, 7.44], [6.614, 1.457, 5.543], [8.233, 0.871, 7.521], [0.058, 4.29, 5.154], [7.49, 10.08, 9.671], [9.091, 9.961, 17.438], [3.851, 7.898, 9.181], [1.112, 4.947, 7.522], [1.286, 8.006, 5.874], [0.175, 1.416, 11.013], [3.82, 2.201, 9.973], [4.82, 10.1, 5.909], [6.773, 6.34, 7.307], [8.346, 3.536, 11.453], [10.138, 7.613, 9.616], [9.26, 3.594, 5.823], [5.319, 1.043, 6.399], [2.624, 3.111, 9.247], [3.988, 8.597, 12.543], [3.352, 1.163, 11.128], [9.29, 6.03, 7.505], [9.034, 8.709, 5.795], [0.013, 8.662, 5.146], [8.076, 6.075, 6.423], [2.578, 8.879, 5.486], [1.52, 6.485, 5.397], [8.101, 0.973, 5.898], [6.556, 9.214, 12.046], [5.028, 9.297, 11.575], [9.91, 7.5, 11.253], [0.709, 7.547, 12.112], [3.565, 8.89, 7.915], [4.25, 2.17, 6.003], [4.654, 0.398, 11.618], [7.997, 0.889, 11.862], [6.94, 5.641, 22.012], [0.172, 5.378, 20.102], [4.227, 5.878, 22.112], [2.953, 9.83, 17.934], [9.724, 9.05, 14.822], [6.494, 0.453, 18.435], [3.307, 1.105, 17.21], [4.344, 1.976, 22.151], [8.251, 0.527, 22.154], [6.066, 2.696, 12.468], [7.351, 4.224, 18.785], [7.07, 8.994, 17.683], [4.587, 4.334, 15.746], [7.009, 7.569, 21.325], [1.445, 3.834, 20.542], [5.306, 7.591, 22.544], [0.025, 3.759, 22.131], [9.95, 4.796, 17.46], [3.49, 5.924, 17.138], [1.285, 5.756, 17.732], [4.625, 8.684, 17.723], [4.816, 3.072, 14.262], [8.43, 1.576, 19.725], [3.398, 7.495, 14.667], [9.602, 9.349, 21.947], [1.075, 6.765, 15.979], [3.053, 5.625, 15.134], [6.543, 7.039, 18.388], [1.92, 0.667, 15.19], [8.068, 8.327, 22.718], [8.354, 6.452, 20.18], [9.218, 5.378, 21.705], [5.735, 2.225, 20.718], [3.386, 3.171, 17.148], [2.758, 2.385, 21.069], [4.938, 5.666, 20.297], [1.129, 10.539, 18.706], [2.373, 5.291, 21.548], [3.022, 0.268, 22.311], [8.527, 9.282, 20.236], [6.429, 4.147, 20.563], [0.606, 1.647, 16.507], [3.376, 9.913, 19.941], [2.173, 3.999, 18.629], [10.301, 7.038, 22.191], [4.217, 9.205, 21.781], [6.689, 2.35, 17.711], [9.911, 1.141, 18.174], [4.675, 3.926, 22.626], [5.535, 0.286, 22.271], [8.062, 3.566, 21.61], [4.951, 3.25, 18.3], [10.457, 7.218, 18.368], [8.577, 6.063, 18.258], [3.213, 2.204, 14.896], [9.429, 2.07, 21.488], [1.825, 4.287, 16.066], [0.25, 0.621, 22.098], [8.423, 7.499, 16.861], [4.511, 6.854, 18.491], [6.871, 0.386, 20.645], [10.338, 8.337, 16.552], [1.915, 9.661, 13.637], [2.921, 7.619, 22.007], [1.731, 0.489, 20.578], [8.587, 2.229, 17.014], [1.337, 7.096, 20.8], [5.842, 9.04, 20.378], [0.366, 2.134, 19.922], [2.53, 7.123, 19.116], [0.879, 9.065, 20.914], [6.698, 9.579, 15.921], [3.634, 4.594, 13.457], [8.341, 0.249, 15.005], [5.264, 0.286, 15.935], [1.627, 9.488, 16.423], [2.619, 4.381, 11.972], [5.309, 2.785, 9.13], [1.786, 5.988, 9.639], [2.228, 8.349, 11.604], [0.384, 8.679, 13.522], [2.461, 2.124, 12.095], [10.071, 3.515, 15.609], [3.921, 10.15, 14.926], [5.954, 2.136, 15.814]]}, "run_times": ["melt and quench of 2 cells with the learned potential PET-MAD, 64 runs (157 atoms): 3,296 to 5,521 s each on 4 vCPUs (AMD EPYC, Intel Xeon).", "r²SCAN relaxation, 126 runs (157 atoms): 100 to 691 s each on 16 vCPUs (AMD EPYC, Intel Xeon).", "HSE06 single point, 4 runs (157 atoms): 333 to 671 s each on 16 vCPUs (AMD EPYC, Intel Xeon)."]}